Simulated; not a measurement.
{"formula": "TaWFe4", "space_group": "F-43m", "property": "Bader charges", "method": {"name": "r²SCAN, with Bader's analysis of the density", "program": "our DFT code", "known_error": "In our tests on over 100 crystals, our DFT code's and VASP's mean charges of an element differed by 0.01 e in the median, and by about 0.3 e at most, in perchlorates, where our DFT code's match a calculation with all the electrons."}, "notes": ["A Bader charge is not an oxidation state: in a salt it's usually smaller, and in an alloy it also counts how the atoms share the space.", "Our own script averages the atoms' charges, and gives any maximum of the density on a bond between two like atoms of a non-metal or metalloid to those atoms.", "Electrons between the atoms, as in an electride, count as an atom's unless the density has a maximum there.", "The values leave out spin–orbit coupling.", "The remaining notes are on the crystal's structure and ground state.", "r²SCAN puts the magnetic metals Cr, Fe and Co too low in energy beside many of their compounds, so one that has been made can seem unstable, most of all where that element is among its competing phases.", "r²SCAN can give a metal moments that are too large, or that the real one lacks, and can choose the wrong order."], "values": {"mean_charges_e": {"Ta": 1.05, "W": -0.07, "Fe": -0.24}, "mean_basin_volumes_Å3": {"Ta": 14.2, "W": 17.6, "Fe": 11.8}}, "structure": {"cell": {"a": 6.808}, "sites": [["Ta", "4a", 0, 0, 0], ["W", "4c", 0.25, 0.25, 0.25], ["Fe", "16e", 0.6247, 0.6247, 0.6247]], "relaxed_in": "r²SCAN", "starting_structure": "a calculated one from the Alexandria database"}, "ground_state": {"method": "r²SCAN", "program": "our DFT code", "energy_above_hull_meV_per_atom": 69, "magnetic_order": "ferromagnetic"}, "run_times": {"this_property": ["Our DFT code, r²SCAN single point with Bader charges (6 atoms, 10×10×10 k-mesh, spin-polarised): 44 s on 4 vCPUs (AMD EPYC)."]}}